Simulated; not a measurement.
{"formula": "Mn3Ti5O16", "space_group": "Cm", "property": "orbital make-up of the electronic states", "method": {"name": "r²SCAN+U (U = 1.7 eV on Mn and 1.4 eV on Ti), with Löwdin's projections of the states", "program": "our DFT code", "known_error": "In our tests on eleven compounds of Cr to Ni, VASP's U, which acts on other orbitals than our DFT code's, gave the d states 1 to 9 points more of the valence edge, in one made the lowest empty state another band's, and moved the d states' centre up by up to 0.4 eV and the anion's p down by up to 0.6 in the five where those were compared, while another choice of orbitals often changes a share by 10 to 60% of itself."}, "notes": ["Our DFT code projects the states on free atoms' orbitals, made orthogonal by Löwdin's method, and our own script averages over energy, so counts and shares are approximate.", "A shell's centre is the mean energy of the middle 80% of its filled states, over all its element's atoms, and its marks are the means around their 10% and 90% points. Its count includes its share of the bonds, so a formally empty shell has one too.", "What a shell has below the lowest energy that is counted, as in the 2s bands of N, O and F, is left out, so its count can be short.", "Energies are from the valence-band top, and states are counted down to −12 eV. A shell may have gaps between its marks, so its centre is a mean and needn't be a level. Weight in a distant band can pull a mark far out, and the centre too.", "The U lowers the filled states of the shell that it acts on and raises the empty ones, so these figures depend on its size.", "The shares of the highest filled and the lowest empty state are means over any states that are degenerate with them. Those within 0.3 eV can differ, since a flatter band nearby can outweigh that state.", "The rest of the states lies in shells that aren't named, such as most elements' outer s, or in no orbital, as between the atoms. Most metals' empty p shells aren't projected on, so their neighbours' counts and shares take in part of that weight.", "The remaining notes are on the crystal's structure and ground state.", "In our tests on oxides, the gap in r²SCAN with a U missed measured ones by 0.5 eV on average, and was about as often too wide as too narrow.", "r²SCAN+U can choose the wrong magnetic order, or give one to a crystal that really has none."], "values": {"filled_shells": {"Mn 3d": {"electrons_per_atom": 4.8, "centre_eV": -3.71, "lower_mark_eV": -5.5, "upper_mark_eV": -1.1}, "Ti 3d": {"electrons_per_atom": 1.9, "centre_eV": -3.22, "lower_mark_eV": -4.8, "upper_mark_eV": -1.1}, "O 2p": {"electrons_per_atom": 4.9, "centre_eV": -2.48, "lower_mark_eV": -4.6, "upper_mark_eV": -0.5}}, "shares_within_0.3_eV_of_the_valence_band_top_percent": {"O 2p": 88, "Mn 3d": 8, "Ti 3d": 3, "the rest": 2}, "shares_within_0.3_eV_of_the_conduction_band_bottom_percent": {"Mn 3d": 41, "O 2p": 27, "Ti 3d": 27, "the rest": 5}, "shares_of_the_highest_filled_state_percent": {"O 2p": 87, "Mn 3d": 8, "Ti 3d": 3, "the rest": 2}, "shares_of_the_lowest_empty_state_percent": {"Mn 3d": 45, "O 2p": 26, "Ti 3d": 24, "the rest": 6}}, "structure": {"cell": {"a": 10.044, "b": 5.808, "c": 8.956, "beta": 91.37}, "sites": [["Mn", "2a", 0, 0, 0], ["Mn", "4b", 0.0871, 0.2544, 0.4991], ["Ti", "2a", 0.3359, 0, 0.4962], ["Ti", "2a", 0.5055, 0, 0.2184], ["Ti", "2a", 0.8454, 0, 0.7156], ["Ti", "4b", 0.251, 0.2527, 0.9958], ["O", "2a", 0.0077, 0, 0.607], ["O", "2a", 0.1642, 0, 0.8951], ["O", "2a", 0.1657, 0, 0.3959], ["O", "2a", 0.3425, 0, 0.1086], ["O", "2a", 0.5119, 0, 0.6078], ["O", "2a", 0.6508, 0, 0.3808], ["O", "2a", 0.6938, 0, 0.8688], ["O", "2a", 0.8421, 0, 0.1095], ["O", "4b", 0.0878, 0.2524, 0.1098], ["O", "4b", 0.2578, 0.2523, 0.6092], ["O", "4b", 0.4139, 0.2863, 0.8747], ["O", "4b", 0.4363, 0.2189, 0.3736]], "relaxed_in": "r²SCAN+U (U = 1.7 eV on Mn and 1.4 eV on Ti)", "starting_structure": "a calculated one from the Alexandria database"}, "ground_state": {"method": "r²SCAN+U", "program": "our DFT code", "energy_above_hull_meV_per_atom": 97, "magnetic_order": "antiferromagnetic"}, "run_times": {"this_property": ["Our DFT code, r²SCAN+U single point with density of states (48 atoms, 75 k-points, 700-point k-mesh for the density of states, spin-polarised): 20 min on 16 vCPUs (AMD EPYC)."]}}